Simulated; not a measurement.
{"formula": "Ba2AgGaSe5", "space_group": "Cmc2_1", "property": "effective masses", "method": {"name": "r²SCAN+rVV10 without spin–orbit coupling or phonons, as the bare bands' conductivity masses, averaged over each edge's carriers at 300 K", "program": "The DFT code and BoltzTraP2 26.3.1"}, "notes": ["A carrier's mass is the harmonic mean over directions.", "The distance to the next band is the least at one k-point, among the states within 0.1 eV of the edge.", "Coordinates of k are in the reciprocal axes of the conventional cell.", "The remaining notes are on the crystal's structure and ground state.", "r²SCAN+rVV10 puts Cu's and Ag's filled d levels too high, so such a compound's gap is typically 0.6 to 1.1 eV too narrow, and can close."], "caution": "Some of these results are doubtful; see the notes after them.", "structure": {"cell": {"a": 4.258, "b": 21.344, "c": 10.996}, "sites": [["Ag", "4a", 0, 0.1852, 0], ["Ba", "4a", 0, 0.0534, 0.2197], ["Ba", "4a", 0, 0.1793, 0.5952], ["Ga", "4a", 0, 0.4049, 0.337], ["Se", "4a", 0, 0.0523, 0.9305], ["Se", "4a", 0, 0.293, 0.3465], ["Se", "4a", 0, 0.3302, 0.6643], ["Se", "4a", 0, 0.3648, 0.8766], ["Se", "4a", 0, 0.4398, 0.1323]], "relaxed_in": "r²SCAN+rVV10", "starting_structure": "a calculated one from the Alexandria database"}, "values": {"electron_mass_mₑ": 0.52, "electron_masses_by_direction_mₑ": {"along a": 0.2, "along c": 1.7, "along b": 4.2}, "electron_density_of_states_mass_mₑ": 1.2, "effective_density_of_conduction_states_at_300_K_per_cm3": 3.2e+19, "conduction_bottom_at": "zone-boundary point k = (0, 1, 0)", "distance_to_the_next_conduction_band_eV": 0.15, "hole_mass_mₑ": 0.56, "hole_masses_by_direction_mₑ": {"along a": 0.26, "along c": 0.7, "along b": 23}, "hole_density_of_states_mass_mₑ": 1.0, "effective_density_of_valence_states_at_300_K_per_cm3": 2.7e+19, "valence_top_at": "zone-boundary point k = (0, 1, 0)", "distance_to_the_next_valence_band_eV": 0.09}, "ground_state": {"method": "r²SCAN+rVV10", "program": "dft", "energy_above_hull_meV_per_atom": 81, "magnetic_order": "none"}, "notes_on_the_results": {"notes": ["The gap of these bands, 0.36 eV, is well under HSE06's with spin–orbit coupling, 0.91, so a light band's mass is probably too light."], "on_the_method": {"known_error": "These bands' gap is far from HSE06's, which our tests don't cover, and a light band's mass can then be off by a factor of two or more."}}, "run_times": {"this_property": ["r²SCAN+rVV10 single point with band energies, 6 runs (18 atoms, 40 k-points): from 21 s (bands at 34 k-points) to 2.9 min (bands at 320 k-points) on 16 vCPUs, summing to 7.2 min.", "BoltzTraP2, band interpolation and Boltzmann transport (18 atoms, 4 bands, 316 irreducible k-points): 13 s on 4 vCPUs (AMD EPYC).", "Together these used 1.9 vCPU-hours."]}}